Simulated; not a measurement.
{"formula": "BaTiO3", "space_group": "Pm-3m", "property": "Bader charges", "method": {"name": "r²SCAN, with Bader's analysis of the density", "program": "our DFT code", "known_error": "In our tests on over 100 crystals, our DFT code's and VASP's mean charges of an element differed by 0.01 e in the median, and by about 0.3 e at most, in perchlorates, where our DFT code's match a calculation with all the electrons."}, "notes": ["A Bader charge is not an oxidation state: in a salt it's usually smaller, and in an alloy it also counts how the atoms share the space.", "Our own script averages the atoms' charges, and gives any maximum of the density on a bond between two like atoms of a non-metal or metalloid to those atoms.", "The remaining notes are on the crystal's structure and ground state.", "A measured crystal that otherwise matches it is reported with a distortion to a lower symmetry, which the calculated one lacks.", "The crystal lies 9 meV per atom above another structure of this formula, a measured one (COD 9016624) in space group R3m.", "A real form can lie above another if it is made at high pressure or temperature. DFT can also misrank two forms, as r²SCAN puts rutile above anatase, and hcp Co above bcc.", "The gap in r²SCAN is typically 20 to 30% too narrow, by our tests."], "structure": {"cell": {"a": 3.994}, "sites": [["Ba", "1a", 0, 0, 0], ["Ti", "1b", 0.5, 0.5, 0.5], ["O", "3c", 0, 0.5, 0.5]], "relaxed_in": "r²SCAN", "starting_structure": "a guess, made by putting other elements into a known structure and scaling its cell"}, "values": {"mean_charges_e": {"Ba": 1.57, "Ti": 2.32, "O": -1.3}, "mean_basin_volumes_Å3": {"Ba": 20.2, "Ti": 7.0, "O": 12.2}}, "ground_state": {"method": "r²SCAN", "program": "our DFT code", "energy_above_hull_meV_per_atom": 9, "magnetic_order": "none"}, "notes_on_the_results": {"notes": ["The remaining notes are on the crystal's structure and ground state.", "The crystal's relaxation began in space group Pnma with 20 atoms in the primitive cell, and ended within 0.03 Å of the higher symmetry of space group Pm-3m."]}, "run_times": {"this_property": ["Our DFT code, r²SCAN single point with Bader charges (5 atoms, 686 k-points): 4 s on 4 vCPUs (AMD EPYC)."]}}